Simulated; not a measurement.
{"formula": "TiCuSi2", "space_group": "I4/mmm", "property": "Bader charges", "method": {"name": "r²SCAN, with Bader's analysis of the density", "program": "our DFT code", "known_error": "In our tests on over 100 crystals, our DFT code's and VASP's mean charges of an element differed by 0.01 e in the median, and by about 0.3 e at most, in perchlorates, where our DFT code's match a calculation with all the electrons."}, "notes": ["Sites are numbered by element in the order of the structure's list, and are given only where an element's atoms differ by 0.05 e or more.", "A Bader charge is not an oxidation state: in a salt it's usually smaller, and in an alloy it also counts how the atoms share the space.", "Our own script averages the atoms' charges, and gives any maximum of the density on a bond between two like atoms of a non-metal or metalloid to those atoms.", "Electrons between the atoms, as in an electride, count as an atom's unless the density has a maximum there."], "caution": "The crystal's structure or ground state is in some doubt; see the notes after the results.", "structure": {"cell": {"a": 3.6, "c": 16.927}, "sites": [["Ti", "4e", 0, 0, 0.1136], ["Cu", "4d", 0, 0.5, 0.25], ["Si", "4c", 0, 0.5, 0], ["Si", "4e", 0, 0, 0.3424]], "relaxed_in": "r²SCAN", "starting_structure": "a calculated one from the Alexandria database"}, "values": {"mean_charges_e": {"Ti": 1.31, "Cu": -0.29, "Si": -0.51}, "charges_of_unlike_sites_e": {"Si1": -0.54, "Si2": -0.48}, "mean_basin_volumes_Å3": {"Ti": 10.0, "Cu": 12.2, "Si": 16.3}}, "ground_state": {"method": "r²SCAN", "program": "our DFT code", "energy_above_hull_meV_per_atom": 96, "magnetic_order": "none"}, "notes_on_the_results": {"notes": ["The remaining notes are on the crystal's structure and ground state.", "The crystal lies 96 meV per atom above another structure of this formula, one built by analogy with a form of HfCuSi₂, in space group P4/nmm."]}, "run_times": {"this_property": ["Our DFT code, r²SCAN single point with Bader charges (8 atoms, 800 k-points): 29 s on 4 vCPUs (Intel Xeon)."]}}